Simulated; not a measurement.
{"formula": "HAsO2", "space_group": "Pna2_1", "property": "electric field gradients and quadrupole couplings", "method": {"name": "r²SCAN+rVV10", "program": "dft", "known_error": "In our tests on 74 crystals, 83 quadrupole couplings of various elements lay typically 10% from the measured ones, and within 25% four times in five, though small ones can be far off."}, "notes": ["The gradients are for atoms at rest. Vzz is the tensor's principal value of largest size. A coupling is the size of eQVzz/h, for the isotope's tabulated quadrupole moment Q (Stone, IAEA, INDC(NDS)-0833, 2021). A site's number counts its element's sites in the structure's order.", "Our tests had no ²H. Where water or a CH₃, NH₃ or NH₄ group turns, a measured coupling is an average, and can be far smaller.", "The remaining notes are on the crystal's structure and ground state.", "The gap in r²SCAN+rVV10 is typically 20 to 30% too narrow, by our tests."], "caution": "Some of these results are doubtful; see the notes after them.", "values": {"sites": {"H": {"Vzz_1e21_V_per_m2": 3.02, "asymmetry": 0.12, "isotope": "2H", "quadrupole_coupling_size_MHz": 0.209, "highest_NQR_line_MHz": 0.163}, "As": {"Vzz_1e21_V_per_m2": -28.8, "asymmetry": 0.23, "Vzz_axis": "at 61° to its shortest bond (to O)", "isotope": "75As", "quadrupole_coupling_size_MHz": 216, "highest_NQR_line_MHz": 109}, "O1": {"Vzz_1e21_V_per_m2": -11.6, "asymmetry": 0.82, "isotope": "17O", "quadrupole_coupling_size_MHz": 7.16, "highest_NQR_line_MHz": 1.95}, "O2": {"Vzz_1e21_V_per_m2": 11.9, "asymmetry": 0.74, "isotope": "17O", "quadrupole_coupling_size_MHz": 7.35, "highest_NQR_line_MHz": 2.03}}}, "structure": {"cell": {"a": 8.735, "b": 5.002, "c": 4.516}, "sites": [["H", "4a", 0.0222, 0.0252, 0], ["As", "4a", 0.1188, 0.4233, 0.2032], ["O", "4a", -0.0733, 0.9272, 0.6892], ["O", "4a", 0.0681, 0.4605, 0.5839]], "relaxed_in": "r²SCAN+rVV10", "starting_structure": "a calculated one from the Alexandria database"}, "ground_state": {"method": "r²SCAN+rVV10", "program": "dft", "energy_above_hull_meV_per_atom": 17, "magnetic_order": "none"}, "notes_on_the_results": {"notes": ["By Löwdin's projections, As's p orbital along the axis of Vzz holds 0.98 electrons, and the two across it 0.56 each on average. These counts move charge from anions to cations, so they compare only between sites with like neighbours, and to about 0.03 electron. In our tests such counts followed large changes of a gradient, but not always those of about 10%.", "Where the asymmetry is near 1, Vzz's sign and axis say little.", "The remaining notes are on the crystal's structure and ground state.", "The crystal's relaxation moved far from the starting structure."]}, "run_times": {"this_property": ["r²SCAN+rVV10 single point with electric field gradients (16 atoms, 180 k-points): 28 s on 4 vCPUs (Intel Xeon).", "r²SCAN+rVV10 single point (16 atoms, 180 k-points): 40 s on 4 vCPUs (Intel Xeon).", "Together these used 4.5 vCPU-minutes."]}}